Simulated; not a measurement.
{"fragment": "MoO2(NH2)", "formula": "MoH2NO2", "face": "β-Mo₂N(001)", "about": "Part of a network of reactions for the thermal atomic layer deposition of Mo2N on itself. The slab was cut from the crystal at rev-vdW-DF2's lattice (a = 4.244, c = 7.987 Å), and is 10.3 Å thick, with its lowest 67% of atoms held and Mo and N outermost. In rev-vdW-DF2 it had the lowest surface energy of 12 endings with the film's own formula, of 8 low-index faces that aren't polar, each in its smallest cell. In rev-vdW-DF2's tests of this slab with Cl, CO and an adatom, a finer k-mesh than the energies' moved an energy of adsorption by up to 0.03 eV (1.3%), a wider cell (where the site was the same) by 0.01 eV (0.4%), and more held layers by 0.01 eV (0.6%), where the percentages are of those energies' mean size. In rev-vdW-DF2 3.5% of the bulk crystal's phonon modes are imaginary, down to 125i cm⁻¹, so it may distort, though this slab didn't. By that functional's static energies this ending would take up more N wherever the film is stable, so a lone fragment here binds to a face that would probably be partly covered. Vibrations are taken on a rigid slab, so by the reduced mass the stretch of a bond to one of its N, other than H's, can be a quarter or more too low. The film is taken to be this form of the crystal, though it may grow in another, or be amorphous.", "method": "Plane-wave PAW DFT. rev-vdW-DF2 made the structures and vibrations, from starts that learned potentials proposed, and r²SCAN+rVV10, optB88-vdW and RPBE are single points on those structures. optB88-vdW is close kin to rev-vdW-DF2, so their agreement shows little, and RPBE has no dispersion, so it binds large fragments too weakly. A star marks what is adsorbed. Each fragment is alone in its cell on a clean face, where a film that grows is crowded and rough. Energies are electronic, with no zero-point energy unless they say so. The slab is Mo72N36, with its lowest 72 atoms held, in a cell of 1.08 nm² by 27.5 Å, with a dipole correction. Its k-mesh is 2×2 shifted for structures and 3×3 shifted for energies, which are extrapolated from a Gaussian smearing of 0.2 eV. Each energy had a search for lower electronic states. rev-vdW-DF2's also tested for a magnet, and the other methods have spin only where it found one. Free molecules and solids were relaxed in rev-vdW-DF2 too, in cells and meshes of their own, and each method has one cutoff for them and the slab. Atoms count as bonded within 1.22 times the sum of their covalent radii plus 0.1 Å, and hollows of different stacking aren't told apart. Wavenumbers are with the slab held still, so by the reduced mass the stretch of a bond to one of its atoms is too low, by up to about half where that atom is much the lighter.", "search": "The learned potential PET-MAD relaxed 112 starts, which were made by docking it at random sites. It then tried 64 changes to the lowest. Another learned potential relaxed 144 more starts. DFT relaxed 5 of the proposed structures.", "known_errors": ["Against 9 binding energies of H, O and small molecules on Ru, Rh and Ir, derived from measurements, the mean absolute error was 0.33 eV (29% of the mean size) in rev-vdW-DF2, 0.49 (43%) in r²SCAN+rVV10, 0.33 (29%) in optB88-vdW and 0.29 (25%) in RPBE. In rev-vdW-DF2, all of them were too strong. RPBE's error is mostly that of NH₃ and two alkanes, which it binds too weakly or not at all. In rev-vdW-DF2, 7 differences between them of over 0.2 eV (0.61 on average) were 25% off, and 100% had the right sign. So rev-vdW-DF2 missed our pass mark (0.2 eV and 25%, with differences under 50% off and 85% right in sign). Trends between faces are barely tested. No measured case had a halogen, a precursor or a large ligand, or was on Mo or a compound.", "In all 26 whole reactions that were checked against tabulated enthalpies (of metal halides, carbonyls and RuO₄), all four methods put the way from the gaseous precursor to the film too far uphill, by a mean 1.6 to 1.9 eV a molecule (47% to 57% of the mean size). Their spread doesn't show this error, and how it's shared among the steps is unknown.", "A random 75 early fragments were searched again, about three times as hard and from another seed. In rev-vdW-DF2 that found a state over 0.1 eV lower (3% of a mean formation energy) in 6 of them, by at most 0.8 eV. The larger ones among them had had about 50 to 65 starts on PET-MAD, where later ones have 112."], "first_starts_that_became_something_else_on_PET-MAD": {"MoO(NH2)* + O*": 1, "MoO2* + NH2*": 1}, "formation_energy_eV": {"reaction": "Mo(solid) + NH3(g) + 2 H2O(g) → MoO2(NH2)* + 2.5 H2(g)", "rev-vdW-DF2": -3.09, "r²SCAN+rVV10": -3.18, "optB88-vdW": -3.37, "RPBE": -1.91, "range": "1.46 eV, 51% of their mean size (0.28 eV without RPBE)", "signs": "agree"}, "in_rev-vdW-DF2": {"bonded": "Mo to 4 Mo; N to 1 Mo; O to 1 Mo (×2)", "bonds_to_the_slab_Å": {"Mo1–Mo(s)": [2.71, 2.72, 2.84, 3.01], "N2–Mo(s)": [2.19], "O5–Mo(s)": [2.01], "O6–Mo(s)": [2.04]}, "own_bonds_Å": {"Mo1–N2": 2.13, "N2–H3": 1.03, "N2–H4": 1.02, "Mo1–O5": 1.82, "Mo1–O6": 1.84}, "bader_charge_e": -1.01, "bader_charges_e": {"Mo1": 1.4, "N2": -1.21, "H3": 0.36, "H4": 0.36, "O5": -0.93, "O6": -0.99}, "work_function_eV": {"clean": 4.15, "with_it": 4.03}, "d_band_centre_of_the_bonded_atoms_when_clean_eV": -0.3, "largest_move_of_a_slab_atom_Å": 0.14, "wavenumbers_cm-1": "104 124 160 196 215 290 362 389 435 517 585 696 715 716 750 1491 3344 3431", "poses_and_their_eV_above_it_on_the_structures_mesh": [["Mo to 4 Mo; N to 1 Mo; O to 1 Mo (×2)", 0.0], ["Mo to 4 Mo; N to 1 Mo; O to 1 Mo (×2)", 0.08], ["Mo to 4 Mo; N to 1 Mo; O to 1 Mo (×2)", 0.28], ["Mo to 4 Mo; N to 1 Mo; O to 1 Mo", 0.57]], "structure_Å": "Mo1 0.00 0.00 1.69; N2 -1.14 1.77 2.01; H3 -1.98 1.63 2.58; H4 -0.70 2.64 2.32; O5 -1.36 -1.20 1.74; O6 1.54 -1.00 1.87; Mo(s) -1.40 -1.25 -0.27; Mo(s) 1.55 1.66 -0.29; Mo(s) -1.31 1.70 -0.17; Mo(s) 1.59 -1.20 -0.15"}, "run_times": ["a search for a fragment's poses with the learned potential PET-MAD (114 atoms): 975 s on 16 vCPUs (AMD EPYC).", "relaxations with a learned potential, and not DFT (114 atoms): 20 s on one shared H100.", "rev-vdW-DF2 relaxation of a slab, 6 runs (108 to 114 atoms): 56 to 332 s each on 16 vCPUs (AMD EPYC, Intel Xeon).", "rev-vdW-DF2 single point on a slab, with a search for lower electronic states, 3 runs (108 to 114 atoms): 31 to 1,487 s each on 16 vCPUs (AMD EPYC, Intel Xeon).", "r²SCAN+rVV10 single point on a slab, with a search for lower electronic states, 2 runs (108 to 114 atoms): 198 to 227 s each on 16 vCPUs (AMD EPYC).", "optB88-vdW single point on a slab, with a search for lower electronic states, 2 runs (108 to 114 atoms): 95 to 134 s each on 16 vCPUs (AMD EPYC, Intel Xeon).", "RPBE single point on a slab, with a search for lower electronic states, 2 runs (108 to 114 atoms): 119 to 122 s each on 16 vCPUs (Intel Xeon).", "rev-vdW-DF2 force constants of an adsorbate by finite differences in the DFT code (114 atoms): 2,343 s on 16 vCPUs (Intel Xeon)."]}